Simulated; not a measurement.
{"formula": "Gd4B4O11F2", "space_group": "C2/c", "property": "magnetic ground state among collinear orders", "method": {"name": "r²SCAN", "program": "dft", "known_error": "On compounds whose moments are Gd's in our tests, it told rightly whether a magnet has a net moment or is an antiferromagnet in 74 of 88, and gave a net moment to 14 of the 68 antiferromagnets. Its competing phases and elements may have used any of our builds. Put on one zero, their energies agreed within 0.13 meV per atom in nine of ten, but about one magnetic run in fifty ended in another state."}, "notes": ["The moments are spins alone, and a site's is that within a sphere whose radius is about 0.4 of its atom's shortest bond.", "A label such as Gd1 counts that element's sites, in the structure's order.", "The gap in r²SCAN is typically 20 to 30% too narrow, by our tests."], "caution": "Some of these results are doubtful; see the notes after them.", "values": {"magnetic_order": "antiferromagnetic", "kind_of_order_is_decided_in_this_method": false, "net_moment_μB_per_formula_unit": 0.0, "site_moments_μB": {"Gd1": [6.89, -6.89], "Gd2": [6.87, -6.87]}, "list_of_orders": [{"order": "the ground state's order (spins opposed in all of the Gd1–Gd1 pairs at 3.65 Å, all of the Gd1–Gd2 pairs at 3.79 Å and all of the Gd1–Gd1 pairs at 3.94 Å)", "energy_meV_per_magnetic_atom": -0.3}, {"order": "spins opposed in all of the Gd1–Gd1 pairs at 3.65 Å, 3/4 of the Gd1–Gd2 pairs at 3.79 Å and all of the Gd1–Gd1 pairs at 3.94 Å", "energy_meV_per_magnetic_atom": -0.3}, {"order": "spins opposed in all of the Gd1–Gd1 pairs at 3.65 Å, all of the Gd1–Gd2 pairs at 3.79 Å and none of the Gd1–Gd1 pairs at 3.94 Å", "energy_meV_per_magnetic_atom": -0.2}, {"order": "parallel spins", "energy_meV_per_magnetic_atom": 0}]}, "structure": {"cell": {"a": 13.598, "b": 4.638, "c": 13.734, "beta": 91.19}, "sites": [["Gd", "8f", 0.0591, 0.0208, 0.3705], ["Gd", "8f", 0.2202, 0.0181, 0.13], ["B", "8f", 0.0931, 0.4767, 0.214], ["B", "8f", 0.0955, 0.454, 0.5247], ["O", "4e", 0, 0.3467, 0.25], ["O", "8f", 0.0796, 0.1648, 0.535], ["O", "8f", 0.0877, 0.3686, 0.1057], ["O", "8f", 0.0989, 0.2206, 0.7246], ["O", "8f", 0.1144, 0.4402, 0.9343], ["O", "8f", 0.1742, 0.3153, 0.257], ["F", "8f", 0.2305, 0.0247, 0.4232]], "relaxed_in": "r²SCAN", "starting_structure": "a calculated one from the Materials Project"}, "ground_state": {"method": "r²SCAN", "program": "dft", "energy_above_hull_meV_per_atom": 16}, "notes_on_the_results": {"notes": ["By their coarse meshes of k-points, the list's energies can be several meV off.", "The lowest orders that were compared lie within 1 meV per magnetic atom of each other, so in this method the crystal would order only below about 10 K, if at all, unless other pairs of spins couple more strongly.", "The magnetic order is undecided, since the lowest states are too close to rank with confidence. One of them has a net moment of 7.0 μB per formula unit, and the values are for another. Spins are opposed in all of the Gd1–Gd1 pairs at 3.65 Å and in all of the Gd1–Gd2 pairs at 3.79 Å. The spins form (1 0 −1) layers 1.0 to 1.8 Å apart, two up and two down.", "This is the lowest state found from 51 collinear starts. The list's distances and energies, per Gd, are from rougher runs with fewer k-points, on the structure relaxed from parallel spins. With the full k-points, and relaxed only where that promised a gain, this state lies 0.3 meV per Gd below parallel spins. Relaxing this order promised next to no gain, so its structure is the one to which the parallel start relaxed. The gap depends on the order: in r²SCAN and on the same k-points, another state, with a net moment of 7.0 μB per formula unit, has a gap that is 0.06 eV narrower. In the rougher runs, an opposed order at −0.3 meV per Gd has a gap in r²SCAN that is 0.15 eV wider than parallel spins'. The list leaves out further states, from −0.2 up."]}}